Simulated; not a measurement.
{"formula": "Hf3Ni2Pd2As4", "space_group": "Pm", "property": "relaxed structure and formation energy", "method": {"name": "r²SCAN", "program": "dft", "known_error": "On compounds other than oxides and halides in our tests, it missed measured formation enthalpies by 0.06 eV per atom and volumes by 1.6% on average. Its competing phases and elements may have used any of our builds. Put on one zero, their energies agreed within 0.13 meV per atom in nine of ten, but about one magnetic run in fifty ended in another state."}, "notes": ["A learned potential took the relaxation's first steps, and DFT finished it. No distortion of lower symmetry was looked for, except any that an order of spins or orbitals brings, so the crystal may be unstable against one.", "The values with spin–orbit coupling rest on a further run, with no atom moved. All the others leave it out.", "The hull is built from a list of measured and predicted phases of these elements, in the same method. Most of those were relaxed by a learned potential and then loosely by DFT, which in a few left the potential's cell as it was.", "In our tests the cohesive energies of 22 transition metals missed by 0.4 eV per atom on average, and a compound carries its elements' errors in proportion.", "The states at the Fermi level are averaged over about 0.1 eV.", "A label such as Hf1 counts that element's sites, in the structure's order.", "Our list of phases has no other structure of this formula, so none was compared."], "values": {"formation_energy_eV_per_atom": -0.806, "energy_above_hull_meV_per_atom": 22, "cohesive_energy_eV_per_atom": 5.18, "band_gap_eV": 0.0, "states_at_fermi_level_per_eV_per_atom": 0.08, "unenhanced_sommerfeld_coefficient_mJ_per_K2_per_mol_of_atoms": 0.19, "density_g_per_cm3": 10.35, "volume_Å3_per_atom": 16.99, "magnetic_order": "none", "formation_energy_with_spin_orbit_eV_per_atom": -0.803, "band_gap_with_spin_orbit_eV": 0.0, "states_at_fermi_level_with_spin_orbit_per_eV_per_atom": 0.08, "dimensions_of_bonding": 3, "is_polar": true, "nearest_neighbours_Å": {"Ni–As": 2.37, "Pd–As": 2.48, "Hf–As": 2.58}, "neighbours": {"Hf1": "5 As (1 at 2.58, 2 at 2.67 and 2 at 2.72 Å), 4 Ni (2 at 2.93 and 2 at 3.06 Å), 2 Pd at 2.99 and 3.26 Å and 2 Hf at 3.33 and 3.43 Å [1 more As at 3.61 Å]", "Hf2": "5 As (3 at 2.72 and 2 at 2.75 Å), 2 Pd at 2.89 and 3.16 Å, 4 Ni (2 at 2.91 and 2 at 2.95 Å) and 4 Hf (1 at 3.33, 1 at 3.43 and 2 at 3.44 Å)", "Hf3": "5 As (2 at 2.74 and 3 at 2.86 Å), 2 Ni at 2.85 and 3.05 Å, 4 Pd (2 at 2.88 and 2 at 2.96 Å) and 2 Hf at 3.44 Å [1 more As at 3.83 Å]", "Ni1 and Ni2": "4 As at 2.37 to 2.65 Å, 5 Hf at 2.85 to 3.06 Å and 2 Pd at 2.72 to 2.95 Å [NiAs₄ tetrahedron, uneven bonds, angles 93 to 118°]", "Pd1": "4 As (1 at 2.53, 2 at 2.54 and 1 at 2.60 Å), 2 Ni at 2.72 Å and 4 Hf (2 at 2.88, 1 at 2.89 and 1 at 3.26 Å) [PdAs₄ tetrahedron, angles 98 to 116°]", "Pd2": "4 As (1 at 2.48, 2 at 2.54 and 1 at 2.56 Å), 2 Ni at 2.95 Å and 4 Hf (2 at 2.96, 1 at 2.99 and 1 at 3.16 Å)", "As1 and As2": "2 Ni at 2.37 to 2.46 Å, 2 Pd at 2.48 to 2.60 Å and 3 Hf at 2.58 to 2.86 Å", "As3": "2 Ni at 2.44 and 2.57 Å, 2 Pd at 2.54 Å and 4 Hf (2 at 2.67 and 2 at 2.75 Å)", "As4": "2 Ni at 2.42 and 2.65 Å, 2 Pd at 2.54 Å and 5 Hf (4 at 2.72 and 1 at 2.86 Å)"}, "shortest_distances_of_other_pairs_Å": {"Ni–Ni": 3.82, "Pd–Pd": 3.82}, "lowest_mixture_of_other_formulas": [{"formula": "Hf3Ni3As4", "space_group": "I-43d", "share_of_atoms": 0.598, "formation_energy_eV_per_atom": -0.851, "structure_is_from": "Alexandria"}, {"formula": "Hf3Pd4As4", "space_group": "Pm", "share_of_atoms": 0.289, "formation_energy_eV_per_atom": -0.847, "structure_is_from": "OQMD"}, {"formula": "HfPd5As", "space_group": "P4/mmm", "share_of_atoms": 0.101, "formation_energy_eV_per_atom": -0.684, "structure_is_from": "Alexandria"}, {"formula": "NiPd2As2", "space_group": "Ibam", "share_of_atoms": 0.012, "formation_energy_eV_per_atom": -0.381, "structure_is_by_analogy": true}], "energy_above_that_mixture_meV_per_atom": 22}, "structure": {"cell": {"a": 6.506, "b": 3.825, "c": 7.513, "beta": 91.24}, "sites": [["Hf", "1a", 0, 0, 0], ["Hf", "1a", 0.4947, 0, 0.1212], ["Hf", "1b", 0.5637, 0.5, 0.4983], ["Ni", "1b", 0.187, 0.5, 0.2498], ["Ni", "1b", 0.6608, 0.5, 0.8695], ["Pd", "1a", 0.3987, 0, 0.7439], ["Pd", "1a", 0.8812, 0, 0.3825], ["As", "1a", 0.2723, 0, 0.4236], ["As", "1a", 0.7946, 0, 0.7022], ["As", "1b", 0.2745, 0.5, 0.9362], ["As", "1b", 0.7865, 0.5, 0.1749]], "relaxed_in": "r²SCAN", "before_relaxation": {"source": "a calculated one from the Open Quantum Materials Database", "space_group": "Pm", "cell": {"a": 6.525, "b": 3.847, "c": 7.587, "beta": 90.98}, "sites": [["Hf", "1a", 0, 0, 0], ["Hf", "1a", 0.4946, 0, 0.1224], ["Hf", "1b", 0.5653, 0.5, 0.4968], ["Ni", "1b", 0.1868, 0.5, 0.2517], ["Ni", "1b", 0.6647, 0.5, 0.8689], ["Pd", "1a", 0.4003, 0, 0.7441], ["Pd", "1a", 0.8836, 0, 0.382], ["As", "1a", 0.2737, 0, 0.4259], ["As", "1a", 0.7982, 0, 0.7009], ["As", "1b", 0.2759, 0.5, 0.9372], ["As", "1b", 0.7865, 0.5, 0.175]]}}, "notes_on_the_results": {"notes": ["Through its 5 As, Hf1 shares edges with 4 Hf, 4 Ni and 2 Pd, and corners with 8 Hf (Hf–As–Hf 133 to 142°), 2 Ni and 6 Pd. Through its 5 As, Hf2 shares edges with 6 Hf, 4 Ni and 2 Pd, and corners with 4 Hf (Hf–As–Hf 139 to 142°), 2 Ni and 6 Pd. Through its 5 As, Hf3 shares edges with 4 Hf, 2 Ni and 4 Pd, and corners with 4 Hf (Hf–As–Hf 133 to 136°), 6 Ni and 2 Pd. Through its 4 As, each Ni shares edges with 5 Hf and 2 Pd, and corners with 5 Hf, 4 Ni (Ni–As–Ni 102 to 121°) and 4 Pd. Through its 4 As, Pd1 shares edges with 4 Hf and 2 Ni, and corners with 6 Hf, 4 Ni and 4 Pd (Pd–As–Pd 98 to 115°). Through its 4 As, Pd2 shares edges with 4 Hf and 2 Ni, and corners with 8 Hf, 4 Ni and 4 Pd (Pd–As–Pd 98 to 115°).", "The formation energy is relative to hcp Hf, ferromagnetic fcc Ni, fcc Pd (ferromagnetic in r²SCAN, unlike the real metal; the moments lower that metal by about 10 meV per Pd atom) and black As (not its usual form).", "No lower state came from starting with parallel spins.", "It has no gap, as the valence and conduction bands overlap, by at least 0.36 eV.", "With spin–orbit coupling it has no gap, as the valence and conduction bands overlap by at least 0.32 eV. Without it there is none, as they overlap by at least 0.36 eV. The two overlaps come from different k-points, so a change in them needn't all be the coupling's."]}, "run_times": {"relaxation_and_ground_state": ["The learned potential PET-OMat, first guess at the structure, which DFT may not use (11 atoms): 15 s on 4 vCPUs (AMD EPYC).", "r²SCAN single point, 2 runs (11 atoms): 35 s (54 k-points, spin-polarised) and 47 s (168 k-points, light settings) on 4 vCPUs (Intel Xeon).", "r²SCAN single point, 3 runs (11 atoms): from 22 s (168 k-points, spin-polarised, light settings) to 39 s (480 k-points) on 16 vCPUs (Intel Xeon), summing to 92 s.", "r²SCAN relaxation (11 atoms, 210 k-points, 6 steps): 40 s on 16 vCPUs (Intel Xeon).", "r²SCAN single point with band energies, 3 runs (11 atoms, 240 k-points): from 17 s (bands at 25 k-points) to 85 s (bands at 1,109 k-points) on 16 vCPUs (Intel Xeon), summing to 2.6 min.", "r²SCAN single point with density of states (11 atoms, 96 k-points, 768-point k-mesh for the density of states): 74 s on 16 vCPUs (Intel Xeon).", "r²SCAN+SOC single point with density of states (11 atoms, 96 k-points, 768-point k-mesh for the density of states): 1.7 min on 16 vCPUs (Intel Xeon).", "r²SCAN+SOC single point with band energies (11 atoms, 96 k-points, bands at 16 k-points): 55 s on 16 vCPUs (Intel Xeon).", "Together these used 2.4 vCPU-hours."]}}